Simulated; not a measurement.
{"material": "amorphous Si₆₄B₃₆ oxide", "family": "silicate glasses and oxynitrides", "design": {"base": "Si", "second": "B", "second_percent": 36, "third": null, "third_percent": 0, "fourth": null, "fourth_percent": 0, "nitrogen": 0}, "nominal_atomic_percent": {"B": 12.77, "O": 64.54, "Si": 22.7}, "method": "One cell of this glass, which learned potentials quenched from the melt and DFT then relaxed. One cell's values scatter about the glass's. Springs kept the hot anions from pairing. So fast a quench leaves more disorder than a real glass has, and the composition may really crystallise or unmix. VASP then calculated the cells in r²SCAN+rVV10 at one k-point, without spin. A cell counts as relaxed if no force is over 0.15 eV/Å. A learned potential proposes how the ions follow a strain or a field, and directions in which it slides are pinned. That can leave one cell's modulus a fifth too high. The moduli are Voigt's averages, an upper bound. Neighbours are counted within 1.32 times the cation's usual distance to its three nearest anions, and their means are over the cations. The mean bond length averages each kind of bond's median. The formation energy is from the elements' crystals and molecules, whose runs had their own cutoff and k-meshes, with no correction. The electrons' responses are plain r²SCAN's. The spectrum is of independent electrons on a finer mesh, with the empty bands raised by HSE06's shift. Tauc's line is fitted where α is 30,000 to 200,000 per cm, and no gap is given where it ends well below the cells' lowest transitions. The index is at 633 nm, from ε∞ in a finite field, with that spectrum's dispersion.", "check_against_measurements": {"summary": "Against measurements on dense films and bulk glasses of oxides and oxynitrides, this method's mean error, and its root-mean-square error in a change, were: density 1% low and 5% (45 cases); Young's modulus 18% low and 21% (29 cases); index 1% high and 3% (34 cases); dielectric constant κ 3% low and 37% (76 cases); Tauc gap 13% low and 23% (31 cases, and 1 with no value). Over amorphous materials of all sorts, they were 1% high and 2% for 50 bond lengths, and 1% high and 13% for 53 coordination numbers. No formation energy or thermal conductivity was compared.", "properties": {"density": {"bar": "met", "least_change_taken_as_resolved": "12%"}, "Young's modulus": {"bar": "missed, with an error in a change of 21% (23% among films), against a bar of 11% and 64% for predicting no change", "least_change_taken_as_resolved": "26%"}, "refractive index": {"bar": "missed, with an error in a change of 4.1% among films, against a bar of 3.5% and 19% for predicting no change", "least_change_taken_as_resolved": "7%"}, "dielectric constant κ": {"bar": "missed, with an error in a change of 37% (45% among films), against a bar of 15% and 90% for predicting no change", "least_change_taken_as_resolved": "57%"}, "Tauc gap": {"bar": "missed, with an error in a change of 23%, against a bar of 9% and 39% for predicting no change", "least_change_taken_as_resolved": "26%"}, "mean bond length": {"bar": "missed, with an error in a change of 2.7% among films, against a bar of 2% and 22% for predicting no change", "least_change_taken_as_resolved": "4%"}, "mean coordination number": {"bar": "missed, with an error in a change of 13% (15% among films), against a bar of 10% and 69% for predicting no change", "least_change_taken_as_resolved": "17%"}}}, "atoms_in_the_cell": {"B": 12, "O": 62, "Si": 22}, "density_g_per_cm3": 2.047, "youngs_modulus_gpa": 42.011, "mean_coordination": 3.618, "mean_bond_length_angstrom": 1.55, "formation_energy_ev_per_atom": -2.805, "static_dielectric_constant": 3.51, "refractive_index": 1.448, "tauc_gap_ev": 8.191, "bulk_modulus_gpa": 25.401, "shear_modulus_gpa": 17.157, "electronic_dielectric_constant": 2.077, "hse06_gap_between_levels_at_gamma_ev": 7.307, "failures": [], "structure_from_the_learned_potential": {"cubic_cell_side_angstrom": 11.217, "positions_angstrom": {"B": [[8.557, 8.555, 9.72], [7.59, 2.6, 3.606], [8.182, 10.553, 8.424], [4.957, 3.819, 1.533], [1.255, 0.063, 10.709], [2.84, 8.271, 6.445], [8.226, 6.135, 9.154], [0.547, 2.212, 6.153], [8.573, 10.698, 10.758], [10.558, 7.668, 2.983], [5.486, 2.637, 7.999], [4.836, 1.478, 1.539]], "O": [[7.607, 6.38, 7.942], [0.092, 11.173, 3.293], [1.917, 2.227, 6.08], [3.036, 8.07, 2.89], [10.514, 4.905, 4.858], [8.745, 7.208, 9.843], [5.239, 0.625, 2.517], [10.175, 7.328, 1.717], [7.657, 6.594, 0.93], [5.645, 9.891, 6.926], [3.327, 7.054, 6.831], [3.336, 5.35, 9.472], [9.84, 5.373, 7.341], [10.719, 3.441, 9.866], [1.924, 3.275, 8.79], [3.605, 1.379, 0.927], [9.858, 5.09, 0.494], [1.621, 2.005, 2.49], [10.996, 1.232, 5.611], [8.558, 2.819, 0.052], [1.906, 11.029, 5.199], [2.641, 5.943, 4.554], [1.697, 3.164, 0.151], [3.187, 6.735, 0.6], [9.614, 8.234, 3.781], [0.881, 1.129, 9.92], [8.373, 4.853, 9.607], [5.703, 4.943, 1.521], [8.409, 0.098, 9.54], [3.989, 1.414, 4.645], [0.953, 0.013, 0.825], [11.129, 3.219, 6.79], [6.337, 0.14, 4.914], [8.513, 3.299, 4.309], [5.569, 2.621, 1.269], [10.414, 1.835, 1.606], [7.945, 1.884, 2.504], [4.579, 3.146, 8.801], [3.387, 7.984, 9.591], [7.881, 9.409, 5.317], [3.724, 0.57, 7.085], [8.596, 0.203, 0.681], [7.901, 11.129, 7.235], [4.374, 10.35, 9.265], [8.825, 5.408, 2.869], [5.372, 7.571, 1.787], [3.778, 9.316, 0.578], [10.601, 9.91, 5.501], [6.291, 2.566, 4.033], [6.326, 2.155, 7.264], [1.122, 5.607, 6.653], [3.076, 9.353, 7.201], [8.713, 9.333, 10.838], [9.476, 7.709, 6.396], [2.092, 8.369, 5.304], [1.911, 10.224, 10.138], [8.066, 5.714, 5.376], [3.437, 4.5, 6.907], [5.46, 6.497, 10.601], [8.233, 9.17, 8.533], [3.602, 3.825, 1.838], [0.597, 7.358, 3.413]], "Si": [[0.306, 11.089, 4.901], [6.073, 6.393, 0.914], [6.938, 10.464, 6.104], [4.261, 10.351, 7.633], [3.354, 9.489, 10.222], [2.612, 2.621, 1.356], [2.898, 0.981, 5.744], [8.969, 4.833, 4.344], [9.114, 6.139, 1.463], [0.452, 0.939, 2.066], [3.819, 7.96, 1.502], [8.853, 1.713, 1.195], [9.397, 8.848, 5.259], [2.659, 5.724, 6.18], [5.47, 1.169, 4.051], [0.959, 2.756, 9.984], [2.083, 7.399, 4.003], [8.679, 6.342, 6.735], [3.839, 6.608, 10.319], [3.274, 4.086, 8.475], [9.386, 4.04, 10.586], [10.995, 4.767, 6.413]]}}, "structure_relaxed_by_dft": {"cubic_cell_side_angstrom": 11.216, "positions_angstrom": {"B": [[8.563, 8.555, 9.724], [7.57, 2.613, 3.609], [8.185, 10.563, 8.434], [4.968, 3.798, 1.519], [1.254, 0.058, 10.697], [2.839, 8.271, 6.448], [8.226, 6.132, 9.161], [0.542, 2.219, 6.151], [8.573, 10.697, 10.778], [10.559, 7.671, 2.985], [5.478, 2.65, 7.946], [4.839, 1.459, 1.521]], "O": [[7.597, 6.376, 7.949], [0.099, 11.148, 3.291], [1.916, 2.23, 6.093], [3.039, 8.074, 2.888], [10.505, 4.907, 4.868], [8.753, 7.205, 9.844], [5.226, 0.617, 2.521], [10.172, 7.334, 1.717], [7.661, 6.582, 0.927], [5.645, 9.899, 6.921], [3.321, 7.052, 6.838], [3.351, 5.339, 9.468], [9.839, 5.386, 7.352], [10.715, 3.437, 9.864], [1.925, 3.276, 8.792], [3.605, 1.364, 0.905], [9.864, 5.086, 0.498], [1.632, 1.979, 2.494], [10.995, 1.247, 5.584], [8.565, 2.823, 0.076], [1.901, 11.03, 5.214], [2.641, 5.946, 4.552], [1.689, 3.14, 0.154], [3.197, 6.732, 0.595], [9.62, 8.232, 3.794], [0.876, 1.122, 9.905], [8.369, 4.847, 9.613], [5.707, 4.927, 1.502], [8.41, 0.104, 9.558], [3.977, 1.414, 4.643], [0.944, 0.011, 0.814], [11.125, 3.226, 6.795], [6.342, 0.166, 4.918], [8.484, 3.312, 4.326], [5.577, 2.599, 1.24], [10.416, 1.827, 1.626], [7.944, 1.892, 2.518], [4.582, 3.123, 8.78], [3.391, 7.982, 9.586], [7.887, 9.432, 5.323], [3.728, 0.578, 7.092], [8.596, 0.202, 0.701], [7.886, 11.151, 7.251], [4.382, 10.351, 9.267], [8.834, 5.415, 2.873], [5.374, 7.558, 1.788], [3.787, 9.313, 0.575], [10.6, 9.915, 5.517], [6.26, 2.583, 4.012], [6.303, 2.207, 7.171], [1.122, 5.61, 6.651], [3.081, 9.358, 7.201], [8.706, 9.328, 10.852], [9.465, 7.713, 6.401], [2.095, 8.372, 5.301], [1.918, 10.219, 10.129], [8.061, 5.722, 5.381], [3.436, 4.494, 6.904], [5.468, 6.496, 10.594], [8.248, 9.177, 8.533], [3.613, 3.798, 1.84], [0.598, 7.357, 3.413]], "Si": [[0.304, 11.086, 4.902], [6.078, 6.382, 0.909], [6.937, 10.483, 6.107], [4.263, 10.354, 7.635], [3.359, 9.487, 10.22], [2.613, 2.603, 1.356], [2.896, 0.985, 5.751], [8.962, 4.838, 4.348], [9.12, 6.139, 1.462], [0.456, 0.923, 2.068], [3.824, 7.959, 1.501], [8.854, 1.712, 1.215], [9.397, 8.854, 5.266], [2.661, 5.721, 6.177], [5.458, 1.176, 4.049], [0.954, 2.748, 9.979], [2.082, 7.4, 3.999], [8.671, 6.346, 6.744], [3.847, 6.606, 10.309], [3.278, 4.077, 8.471], [9.385, 4.035, 10.589], [10.99, 4.773, 6.422]]}}, "run_times": ["melt and quench on the learned potential PET-MAD-S 1.6 (with VASP's single points, to correct its pressure), 6 runs (96 to 104 atoms): 3,154 to 7,059 s each on 4 vCPUs (AMD EPYC, Intel Xeon).", "r²SCAN+rVV10 relaxation in VASP, 6 runs (96 to 104 atoms): 318 to 580 s each on 16 vCPUs (AMD EPYC).", "r²SCAN response to a field in VASP, 4 runs (96 to 104 atoms): 840 to 1,787 s each on 16 vCPUs (AMD EPYC).", "r²SCAN response to a field in VASP (again, by damped steps, as the Born charges had missed their sum rule), 4 runs (96 to 104 atoms): 1,014 to 2,680 s each on 16 vCPUs (AMD EPYC, Intel Xeon).", "r²SCAN+rVV10 force constants in VASP, 4 runs (96 to 104 atoms): 295 to 624 s each on 16 vCPUs (AMD EPYC).", "r²SCAN+rVV10 elastic constants in VASP, 6 runs (96 to 104 atoms): 568 to 901 s each on 16 vCPUs (AMD EPYC, Intel Xeon).", "HSE06 levels in VASP, 4 runs (96 to 104 atoms): 101 to 163 s each on 16 vCPUs (AMD EPYC, Intel Xeon).", "r²SCAN optical spectrum in VASP, 4 runs (96 to 104 atoms): 380 to 690 s each on 16 vCPUs (AMD EPYC, Intel Xeon)."]}